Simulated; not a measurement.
{"formula": "Ni2AuSe3", "space_group": "P-3m1", "property": "Mössbauer parameters", "of": {"nucleus": "197Au"}, "method": {"name": "r²SCAN", "program": "dft", "known_error": "Those of linear gold(I) were 11 to 38% too small, and those of square-planar gold(III) up to 1.9 mm/s off, most of all where the measured one is near zero."}, "notes": ["Spin–orbit coupling is left out, which can move the gradients at and beside Au. In our tests it moved some heavy elements' by next to nothing, and Bi's in Bi₂Se₃ by over half."], "structure": {"cell": {"a": 7.025, "c": 5.034}, "sites": [["Ni", "1a", 0, 0, 0], ["Ni", "3e", 0.5, 0, 0], ["Au", "2d", "1/3", "2/3", 0.3402], ["Se", "6i", 0.1745, 0.8255, 0.7657]], "relaxed_in": "r²SCAN", "starting_structure": "a calculated one from the Alexandria database"}, "values": {"sites": {"Au": {"isomer_shift_mm_per_s": null, "quadrupole_splitting_mm_per_s": -0.74, "Vzz_1e21_V_per_m2": -7.02, "asymmetry": 0, "Vzz_axis": "along c"}}}, "ground_state": {"method": "r²SCAN", "program": "dft", "energy_above_hull_meV_per_atom": 59, "magnetic_order": "none"}, "notes_on_the_results": {"notes": ["The parameters are for atoms at rest. Velocities are for the γ ray of 77.3 keV. The splitting has the sign of eQVzz, for the ground level's tabulated quadrupole moment Q of +547 mb (Stone, IAEA, INDC(NDS)-0833, 2021).", "At Au the isomer shift comes out as +0.46 mm/s.", "By Löwdin's projections in the DFT code, Au's d orbitals hold 9.75 electrons, and dxy + dx²−y² − (dxz + dyz)/2 − dz² is +0.04, with z along the axis of Vzz. These counts move charge from anions to cations, so they compare only between sites with like neighbours, and to about 0.03 electron. A positive imbalance makes Vzz more positive, but uneven p orbitals, which aren't counted, often outweigh it.", "The isomer shift is against a source in Pt, from the density at the nucleus by a straight line that is fitted to the measured shifts of 12 sites. It misses those by nearly a fifth of their range, so the shift isn't given as a value."]}, "run_times": {"this_property": ["r²SCAN single point with electric field gradients (12 atoms, 1,125 k-points): 2.6 min on 4 vCPUs (Intel Xeon).", "r²SCAN single point with electric field gradients on a coarser k-mesh as a check (12 atoms, 480 k-points): 75 s on 4 vCPUs (Intel Xeon).", "r²SCAN single point (12 atoms, 480 k-points): 47 s on 4 vCPUs (AMD EPYC).", "Together these used 19 vCPU-minutes."]}}